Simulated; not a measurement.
{"material": "amorphous Al₄₉Hf₃₈Zr₁₃ oxide", "family": "amorphous high-κ oxides", "design": {"base": "Al", "second": "Hf", "second_percent": 38, "third": "Zr", "third_percent": 13, "fourth": null, "fourth_percent": 0, "nitrogen": 0}, "nominal_atomic_percent": {"Al": 17.79, "Hf": 13.79, "O": 63.7, "Zr": 4.72}, "method": "The learned potential PET-MAD-S 1.6 cooled 6 melts of about 102 atoms (starting temperature 3900 to 4400 K) at 87 to 97 K/ps, with its pressure corrected to DFT's, to 45% of their starting temperature, and then to 300 K in a few ps. r²SCAN+rVV10 then relaxed each glass's atoms and volume at 0 K. Springs kept the hot anions from pairing. So fast a quench leaves more disorder than a real glass has, and the composition may really crystallise or unmix. VASP then calculated the cells in r²SCAN+rVV10 at one k-point, without spin. A cell counts as relaxed if no force is over 0.15 eV/Å. A learned potential proposes how the ions follow a strain or a field, and directions in which it slides are pinned. That can leave one cell's modulus a fifth too high. The moduli are Voigt's averages, an upper bound. Neighbours are counted within 1.32 times the cation's usual distance to its three nearest anions, and their means are over the cations. The mean bond length averages each kind of bond's median. The formation energy is from the elements' crystals and molecules, whose runs had their own cutoff and k-meshes, with no correction. The electrons' responses are plain r²SCAN's. The spectrum is of independent electrons on a finer mesh, with the empty bands raised by HSE06's shift. Tauc's line is fitted where α is 30,000 to 200,000 per cm, and no gap is given where it ends well below the cells' lowest transitions. The index is at 633 nm, from ε∞ in a finite field, with that spectrum's dispersion.", "check_against_measurements": {"summary": "Against measurements on dense films and bulk glasses of oxides and oxynitrides, this method's mean error, and its root-mean-square error in a change, were: density 1% low and 5% (45 cases); Young's modulus 18% low and 21% (29 cases); index 1% high and 3% (34 cases); dielectric constant κ 3% low and 37% (76 cases); Tauc gap 13% low and 23% (31 cases, and 1 with no value). Over amorphous materials of all sorts, they were 1% high and 2% for 50 bond lengths, and 1% high and 13% for 53 coordination numbers. No formation energy or thermal conductivity was compared.", "properties": {"density": {"bar": "met", "least_change_taken_as_resolved": "12%"}, "Young's modulus": {"bar": "missed, with an error in a change of 21% (23% among films), against a bar of 11% and 64% for predicting no change", "least_change_taken_as_resolved": "26%"}, "refractive index": {"bar": "missed, with an error in a change of 4.1% among films, against a bar of 3.5% and 19% for predicting no change", "least_change_taken_as_resolved": "7%"}, "dielectric constant κ": {"bar": "missed, with an error in a change of 37% (45% among films), against a bar of 15% and 90% for predicting no change", "least_change_taken_as_resolved": "57%"}, "Tauc gap": {"bar": "missed, with an error in a change of 23%, against a bar of 9% and 39% for predicting no change", "least_change_taken_as_resolved": "26%"}, "mean bond length": {"bar": "missed, with an error in a change of 2.7% among films, against a bar of 2% and 22% for predicting no change", "least_change_taken_as_resolved": "4%"}, "mean coordination number": {"bar": "missed, with an error in a change of 13% (15% among films), against a bar of 10% and 69% for predicting no change", "least_change_taken_as_resolved": "17%"}}}, "density_g_per_cm3": {"mean": 6.34, "standard_error": 0.052, "cells": 6}, "youngs_modulus_gpa": {"mean": 149.257, "standard_error": 6.485, "cells": 5}, "refractive_index": {"mean": 1.937, "standard_error": 0.006, "cells": 4}, "static_dielectric_constant": {"mean": 14.8, "standard_error": 0.47, "cells": 4}, "tauc_gap_ev": {"mean": 5.521, "standard_error": 0.086, "cells": 4}, "mean_coordination": {"mean": 5.575, "standard_error": 0.072, "cells": 6}, "mean_bond_length_angstrom": {"mean": 1.99, "standard_error": 0.003, "cells": 6}, "formation_energy_ev_per_atom": {"mean": -3.482, "standard_error": 0.008, "cells": 6}, "reuss_lower_bound_on_youngs_modulus_gpa": 133.371, "neighbours": {"Al": {"O": {"number": 4.787, "median_distance_angstrom": 1.823}}, "Hf": {"O": {"number": 6.25, "median_distance_angstrom": 2.101}}, "O": {"Al": {"number": 1.332, "median_distance_angstrom": 1.823}, "Hf": {"number": 1.353, "median_distance_angstrom": 2.101}, "Zr": {"number": 0.49, "median_distance_angstrom": 2.14}}, "Zr": {"O": {"number": 6.552, "median_distance_angstrom": 2.14}}}, "spectrum": {"note": "Near and below the gap it includes the defect states that so fast a quench leaves.", "photon_energy_ev": [4.5, 5.0, 5.5, 6.0, 6.5, 7.0, 7.5, 8.0, 8.5], "epsilon_2": [0.0, 0.003, 0.029, 0.233, 0.842, 1.733, 2.762, 3.59, 3.964]}, "notes_on_the_results": {"remarks": ["Cell 2 gave no elastic constants. They came out unstable, which this method's noise can cause.", "HSE06's highest filled and lowest empty levels at Γ, which may be a defect's, lie 4.99, 5.26, 5.67, 5.36 eV apart in the cells. It puts the six levels on each side of the gap 1.17 eV further apart, on average, than r²SCAN does.", "Tauc's line is fitted to the cells' mean r²SCAN spectrum of independent electrons, raised by that much, where α is 30,000 to 200,000 cm⁻¹. α first reaches 10,000 cm⁻¹ at 5.75 eV and 100,000 cm⁻¹ at 6.45 eV.", "The cells' own indices are 1.935, 1.940, 1.950, 1.923, and those cells' mean density is 6.322 g/cm³."]}, "run_times": ["melt and quench on the learned potential PET-MAD-S 1.6 (with VASP's single points, to correct its pressure), 6 runs (99 to 102 atoms): 7,444 to 11,850 s each on 4 vCPUs (AMD EPYC).", "r²SCAN+rVV10 relaxation in VASP, 6 runs (99 to 102 atoms): 379 to 1,220 s each on 16 vCPUs (AMD EPYC).", "r²SCAN response to a field in VASP, 4 runs (99 to 102 atoms): 1,440 to 2,029 s each on 16 vCPUs (AMD EPYC).", "r²SCAN+rVV10 force constants in VASP, 4 runs (99 to 102 atoms): 436 to 1,321 s each on 16 vCPUs (AMD EPYC, Intel Xeon).", "r²SCAN+rVV10 elastic constants in VASP, 5 runs (99 to 102 atoms): 878 to 1,133 s each on 16 vCPUs (AMD EPYC).", "HSE06 levels in VASP, 4 runs (99 to 102 atoms): 156 to 303 s each on 16 vCPUs (AMD EPYC).", "r²SCAN optical spectrum in VASP, 4 runs (99 to 102 atoms): 506 to 950 s each on 16 vCPUs (AMD EPYC, Intel Xeon).", "r²SCAN+rVV10 elastic constants in VASP, with no result: 914 s on 16 vCPUs (AMD EPYC)."]}